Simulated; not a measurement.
{"step": "CH3CCHCCH* → CH2CCHCCH* + H*", "face": "IrAl(110)", "about": "Part of a network of reactions for the thermal atomic layer deposition of IrAl on itself. The slab was cut from the crystal at rev-vdW-DF2's lattice (a = 3.006 Å), and is 6.5 Å thick, with its lowest 50% of atoms held and Al and Ir outermost. In rev-vdW-DF2 it had the lowest surface energy, by only 1 to 3%, of 8 endings of 5 low-index faces that aren't polar, each in its smallest cell, at chemical potentials midway between those of the film's equilibria with its two neighbouring solids. In rev-vdW-DF2's tests of this slab with Cl, CO and an adatom, a finer k-mesh than the energies' moved an energy of adsorption by up to 0.04 eV (2.2%), a wider cell (where the site was the same) by 0.02 eV (1.0%), and more held layers by 0.08 eV (4.1%), where the percentages are of those energies' mean size.", "method": "Plane-wave PAW DFT in our DFT code. rev-vdW-DF2 made the structures and vibrations, from starts that learned potentials proposed, and r²SCAN+rVV10, optB88-vdW and RPBE are single points on those structures. optB88-vdW is close kin to rev-vdW-DF2, so their agreement shows little, and RPBE has no dispersion, so it binds large fragments too weakly. A star marks what is adsorbed. Each fragment is alone in its cell on a clean face, where a film that grows is crowded and rough. Energies are electronic, with no zero-point energy unless they say so. The slab is Al32Ir32, with its lowest 32 atoms held, in a cell of 1.02 nm² by 22.5 Å, with a dipole correction. Its k-mesh is 2×2 shifted for structures and 3×3 for energies, which are extrapolated from a Gaussian smearing of 0.2 eV. Each energy had a search for lower electronic states. rev-vdW-DF2's also tested for a magnet, and the other methods have spin only where it found one. Wavenumbers are with the slab held still, so by the reduced mass the stretch of a bond to one of its atoms is too low, by up to about half where that atom is much the lighter. Reactants and products are each at their lowest found, and apart, from runs that aren't among those timed here. Atoms count as bonded within 1.22 times the sum of their covalent radii plus 0.1 Å, and hollows of different stacking aren't told apart.", "search": "The learned potential PET-MAD began 18 scans and 40 guesses with the bonds half made, and refined the lowest, which it also tried at 24 other places. Another learned potential climbed from 32 copies of the lowest tops. DFT tried 2 of the lowest paths, and a lower one may exist. Moves between sites and conformers are taken to be faster than the step. One calculator jumped between all these structures, which is the likely cause of any warning on its trajectory's energy.", "known_errors": ["Against 15 barriers of small molecules on Ru, Rh, Ir and NiAl, derived from measurements (three are those of functionals that match molecular beams, one of them RPBE), the mean absolute error was 0.41 eV (46% of the mean size) in rev-vdW-DF2, 0.50 (55%) in r²SCAN+rVV10, 0.35 (39%) in optB88-vdW and 0.16 (18%) in RPBE. On average rev-vdW-DF2 put the 7 from the gas 0.56 eV (77%) too low, the 5 splittings on the surface 0.29 eV (31%) too low and the 3 recombinations 0.28 eV (22%) too high. In rev-vdW-DF2, 29 differences between them of over 0.2 eV (0.87 on average) were 58% off, and 86% had the right sign. So rev-vdW-DF2 missed our pass mark (0.2 eV and 25%, with differences under 50% off and 85% right in sign). RPBE met it. Trends between faces are barely tested. No measured case had a halogen, a precursor or a large ligand, or was on Mo or a silicide.", "A random 162 steps were searched again on PET-MAD alone, about three times as hard and from another seed. In rev-vdW-DF2 its top was over 0.1 eV lower (about 14% of a typical barrier) in 24, and that much higher in 11. Only 10 of the lower ones were converged saddles that lead to the products, and those were at most 0.5 eV lower.", "As a test of the program alone, VASP made r²SCAN+rVV10 single points on the same structures for 1099 steps of smaller fragments without spin. Its barriers differed from our DFT code's by a mean 0.004 eV (0.6% of their mean size), and by at most 0.03."], "outcome": "The top is a saddle that was converged on DFT's forces, with a negative curvature along its mode. DFT relaxations from its two sides gave the structures before and after it. Those could stop at 0.05 eV/Å, so either may be a shelf and no true minimum.", "top_above_the_reactants_eV": {"rev-vdW-DF2": 0.88, "r²SCAN+rVV10": 0.93, "optB88-vdW": 0.94, "RPBE": 1.06, "range": "0.18 eV, 19% of their mean size (0.06 eV without RPBE)"}, "reaction_energy_eV": {"rev-vdW-DF2": 0.08, "r²SCAN+rVV10": 0.08, "optB88-vdW": 0.1, "RPBE": 0.25, "range": "0.17 eV, 133% of their mean size (0.02 eV without RPBE)", "signs": "agree"}, "rates": {"about": "By transition-state theory, at kT/h over the highest in free energy of the top and the two sides, with no tunnelling, diffusion or count of equivalent paths. Where two fragments meet, a constant is per site, and is to be multiplied by both coverages. The adsorbate's atoms vibrate harmonically on a rigid slab, with imaginary modes and those under 50 cm⁻¹ raised to that, which understates the entropy of what is loosely bound.", "°C": [200, 300, 400], "forward": {"rev-vdW-DF2_zero_point_change_to_the_top_eV": -0.12, "rev-vdW-DF2_prefactor_over_the_top_at_300_°C_per_s": "6.0e+11", "log10_rate_constant_per_s": {"rev-vdW-DF2": [3.6, 5.0, 6.1], "r²SCAN+rVV10": [3.1, 4.6, 5.7], "optB88-vdW": [3.0, 4.5, 5.6], "RPBE": [1.7, 3.4, 4.7], "range": [1.9, 1.6, 1.4], "range_without_RPBE": [0.6, 0.5, 0.5]}}, "backward": {"rev-vdW-DF2_zero_point_change_to_the_top_eV": -0.01, "rev-vdW-DF2_prefactor_over_the_top_at_300_°C_per_s": "2.9e+12", "log10_rate_constant_per_s": {"rev-vdW-DF2": [4.0, 5.5, 6.5], "r²SCAN+rVV10": [3.5, 5.1, 6.2], "optB88-vdW": [3.6, 5.1, 6.2], "RPBE": [3.9, 5.4, 6.5], "range": [0.5, 0.4, 0.3], "range_without_RPBE": [0.5, 0.4, 0.3]}}}, "in_rev-vdW-DF2": {"apart": {"CH3CCHCCH*": "C to 2 Al and 1 Ir (×2); C to 1 Ir (×2)", "CH2CCHCCH*": "C to 2 Ir; C to 1 Al and 1 Ir (×2); C to 1 Al; C to 1 Ir", "H*": "H to 1 Ir"}, "along_the_path": {"before": {"eV_against_the_top_on_the_structures_mesh": -0.75, "parting_C7–H8_Å": 1.1, "bonded": "C to 1 Al and 1 Ir (×3)"}, "top": {"eV_against_the_top_on_the_structures_mesh": 0.0, "parting_C7–H8_Å": 1.52, "bonded": "C to 1 Al and 1 Ir (×3); C to 1 Al; C to 1 Ir; H to 1 Ir"}, "after": {"eV_against_the_top_on_the_structures_mesh": -0.38, "parting_C7–H8_Å": 2.28, "bonded": "C to 1 Al and 1 Ir (×3); C to 1 Al; C to 1 Ir; H to 1 Al and 1 Ir"}}, "at_the_top": {"bonds_to_the_slab_Å": {"C1–Ir(s)": [2.13], "C1–Al(s)": [2.19], "C3–Ir(s)": [2.1], "C3–Al(s)": [2.15], "C4–Al(s)": [2.45], "C6–Ir(s)": [2.11], "C6–Al(s)": [2.22], "C7–Ir(s)": [2.38], "H8–Ir(s)": [1.65]}, "own_bonds_Å": {"C1–C3": 1.38, "C3–C4": 1.48, "C4–C6": 1.39, "C6–C7": 1.51}, "bader_charge_e": -1.27, "bader_charges_e": {"C1": -0.38, "C3": -0.45, "C4": -0.13, "C6": -0.4, "C7": -0.09}, "work_function_eV": {"clean": 5.22, "with_it": 4.46}, "d_band_centre_of_the_bonded_atoms_when_clean_eV": -1.69, "largest_move_of_a_slab_atom_Å": 0.26, "wavenumbers_cm-1": "808i 181 213 263 286 299 353 413 423 452 535 575 617 769 794 831 954 1010 1087 1096 1146 1216 1364 1401 1417 2019 2939 2969 2991 3002", "structure_Å": "C1 0.00 0.00 1.51; H2 0.00 0.67 2.39; C3 -0.92 -1.01 1.37; C4 -2.20 -1.33 2.03; H5 -2.16 -2.02 2.89; C6 -3.43 -0.93 1.53; C7 -4.67 -1.59 2.08; H8 -6.03 -1.95 1.49; H9 -4.47 -2.50 2.68; H10 -5.27 -0.88 2.67; Al(s) -1.31 0.44 -0.18; Ir(s) 1.36 0.13 -0.12; Ir(s) -0.29 -2.21 -0.24; Al(s) -2.86 -2.30 -0.12; Ir(s) -3.90 0.24 -0.16; Ir(s) -5.53 -2.13 -0.07"}}, "run_times": ["a search for a fragment's poses with the learned potential PET-MAD (74 atoms): 500 s on 16 vCPUs (Intel Xeon).", "a search for a step's saddles with the learned potential PET-MAD (74 atoms): 542 s on 16 vCPUs (Intel Xeon).", "rev-vdW-DF2 search for a saddle and its ends in our DFT code, with the learned potential PET-MAD choosing the steps (74 atoms): 279 s on 16 vCPUs (AMD EPYC).", "rev-vdW-DF2 relaxation of a slab in our DFT code (64 atoms): 18 s on 16 vCPUs (AMD EPYC).", "rev-vdW-DF2 single point on a slab in our DFT code, with a search for lower electronic states, 3 runs (64 to 74 atoms): 18 to 251 s each on 16 vCPUs (AMD EPYC, Intel Xeon).", "r²SCAN+rVV10 single point on a slab in our DFT code, with a search for lower electronic states, 2 runs (64 to 74 atoms): 67 to 182 s each on 16 vCPUs (AMD EPYC, Intel Xeon).", "optB88-vdW single point on a slab in our DFT code, with a search for lower electronic states, 2 runs (64 to 74 atoms): 24 to 31 s each on 16 vCPUs (AMD EPYC).", "RPBE single point on a slab in our DFT code, with a search for lower electronic states, 2 runs (64 to 74 atoms): 18 to 23 s each on 16 vCPUs (AMD EPYC).", "searches for saddles and their ends with a learned potential, and not DFT (74 atoms): 24 s on one shared H100.", "rev-vdW-DF2 force constants of an adsorbate by finite differences in our DFT code, 2 runs (74 atoms): 358 to 882 s each on 16 vCPUs (Intel Xeon)."]}